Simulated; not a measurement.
{"series": "Ta on Zn in ZnO", "what_changes": "the dopant's concentration, and with it the shape of its ordered array", "about": "These values are gathered from the members' own records, and the series may have further members that aren't given here. A pair of members is compared in the methods that have both. The methods disagree on it if two put it in opposite orders, each by more than any stated margin, and it's otherwise too close to tell if one is within that margin. Signs are counted likewise. A percentage is null where the mean size is within the margin. Agreement between methods doesn't show that they're right.", "quantities": [{"quantity": "free electrons for each dopant, with holes negative", "methods_and_checks": ["Plane-wave PAW calculations in VASP 6.6.1 (our patched build) of ordered supercells with the undoped lattice, on r²SCAN's structures (with rVV10 in a layered host), with no spin–orbit coupling. Our own script unfolds their bands onto the host's."], "members": [{"member": "1.39% of the Zn sites (5.9×10²⁰ cm⁻³)", "note": "Another site or form lies close, and the other methods might prefer it. In r²SCAN and LAK a band edge isn't well defined.", "r²SCAN": 1.0, "TASK": 1.0, "LAK": 1.0}, {"member": "2.08% of the Zn sites (8.8×10²⁰ cm⁻³)", "note": "In HSE06 and r²SCAN its carriers are neither clearly free nor clearly bound. In HSE06, r²SCAN and LAK a band edge isn't well defined.", "TASK": 1.0, "LAK": 1.0}, {"member": "2.78% of the Zn sites (1.2×10²¹ cm⁻³)", "note": "In HSE06, r²SCAN, TASK and LAK its carriers are neither clearly free nor clearly bound. In HSE06, r²SCAN, TASK and LAK a band edge isn't well defined."}, {"member": "6.25% of the Zn sites (2.6×10²¹ cm⁻³)", "note": "It lowers its site's symmetry to the point group 1. Here the host is distorted throughout the cell, which changes its bands too. Another site or form lies close, and the other methods might prefer it. In HSE06, r²SCAN, TASK and LAK its carriers are neither clearly free nor clearly bound. In HSE06, r²SCAN, TASK and LAK a band edge isn't well defined."}], "agreement": {"margin": 0.15, "all methods": {"on_each_member's_sign": {"agree": 2, "disagree": 0}, "on_each_pair's_order": {"agree": 0, "disagree": 0, "too_close_to_tell": 1}}, "LAK against TASK": {"on_each_member's_sign": {"agree": 2, "disagree": 0}, "on_each_pair's_order": {"agree": 0, "disagree": 0, "too_close_to_tell": 1}, "mean_difference": 0.0, "mean_absolute_difference_as_percent_of_the_mean_size": 0.0, "mean_absolute_difference_in_changes_between_members_as_percent_of_their_mean_size": null}}}, {"quantity": "the change in the gap between the host's band edges, at the undoped lattice, in eV", "methods_and_checks": ["Plane-wave PAW calculations in VASP 6.6.1 (our patched build) of ordered supercells with the undoped lattice, on r²SCAN's structures (with rVV10 in a layered host), with no spin–orbit coupling. Our own script unfolds their bands onto the host's. None of these functionals has the carriers' dynamical screening, which narrows a real doped crystal's gap, and only the hybrid has part of their exchange. The gap's narrowing by carriers missed our check: for Si in β-Ga₂O₃ and Zn in GaAs, HSE06 gave only about 12% of that inferred from measurements, and the meta-GGAs about 5%. For 11 isovalent dopants in tetrahedral hosts and In₂O₃, HSE06's change of gap, with the lattice free, always had the measured sign, and a median error of 0.02 eV, or 18% (15 to 34% in the meta-GGAs). It missed our check on the differences between one host's dopants. The array's shape matters. For 147 dopants in two shapes of cell, scaled to one concentration, r²SCAN's change of gap differed by a median of 0.012 eV (28% of it), and for one in ten by over 0.04 eV, or more than its own size. The edges are the host's own, at Γ and at Γ, and each is the mean of any states that the dopant splits, at one k-point of the cell. Its own states, a split-off one or another valley may lie further into the gap."], "members": [{"member": "1.39% of the Zn sites (5.9×10²⁰ cm⁻³)", "note": "Another site or form lies close, and the other methods might prefer it. In r²SCAN and LAK a band edge isn't well defined.", "TASK": 0.378}, {"member": "2.08% of the Zn sites (8.8×10²⁰ cm⁻³)", "note": "In HSE06 and r²SCAN its carriers are neither clearly free nor clearly bound. In HSE06, r²SCAN and LAK a band edge isn't well defined.", "TASK": 0.571}, {"member": "2.78% of the Zn sites (1.2×10²¹ cm⁻³)", "note": "In HSE06, r²SCAN, TASK and LAK its carriers are neither clearly free nor clearly bound. In HSE06, r²SCAN, TASK and LAK a band edge isn't well defined."}, {"member": "6.25% of the Zn sites (2.6×10²¹ cm⁻³)", "note": "It lowers its site's symmetry to the point group 1. Here the host is distorted throughout the cell, which changes its bands too. Another site or form lies close, and the other methods might prefer it. In HSE06, r²SCAN, TASK and LAK its carriers are neither clearly free nor clearly bound. In HSE06, r²SCAN, TASK and LAK a band edge isn't well defined."}]}, {"quantity": "the change in the gap once the lattice is free, in eV", "methods_and_checks": ["Plane-wave PAW calculations in VASP 6.6.1 (our patched build) of ordered supercells with the undoped lattice, on r²SCAN's structures (with rVV10 in a layered host), with no spin–orbit coupling. Our own script unfolds their bands onto the host's. None of these functionals has the carriers' dynamical screening, which narrows a real doped crystal's gap, and only the hybrid has part of their exchange. The gap's narrowing by carriers missed our check: for Si in β-Ga₂O₃ and Zn in GaAs, HSE06 gave only about 12% of that inferred from measurements, and the meta-GGAs about 5%. For 11 isovalent dopants in tetrahedral hosts and In₂O₃, HSE06's change of gap, with the lattice free, always had the measured sign, and a median error of 0.02 eV, or 18% (15 to 34% in the meta-GGAs). It missed our check on the differences between one host's dopants. The array's shape matters. For 147 dopants in two shapes of cell, scaled to one concentration, r²SCAN's change of gap differed by a median of 0.012 eV (28% of it), and for one in ten by over 0.04 eV, or more than its own size. The edges are the host's own, at Γ and at Γ, and each is the mean of any states that the dopant splits, at one k-point of the cell. Its own states, a split-off one or another valley may lie further into the gap. To that is added the undoped host's change of gap, in r²SCAN, under the strain that would free the doped cell."], "members": [{"member": "1.39% of the Zn sites (5.9×10²⁰ cm⁻³)", "note": "Another site or form lies close, and the other methods might prefer it. In r²SCAN and LAK a band edge isn't well defined.", "TASK": 0.351}, {"member": "2.08% of the Zn sites (8.8×10²⁰ cm⁻³)", "note": "In HSE06 and r²SCAN its carriers are neither clearly free nor clearly bound. In HSE06, r²SCAN and LAK a band edge isn't well defined.", "TASK": 0.528}, {"member": "2.78% of the Zn sites (1.2×10²¹ cm⁻³)", "note": "In HSE06, r²SCAN, TASK and LAK its carriers are neither clearly free nor clearly bound. In HSE06, r²SCAN, TASK and LAK a band edge isn't well defined."}, {"member": "6.25% of the Zn sites (2.6×10²¹ cm⁻³)", "note": "It lowers its site's symmetry to the point group 1. Here the host is distorted throughout the cell, which changes its bands too. Another site or form lies close, and the other methods might prefer it. In HSE06, r²SCAN, TASK and LAK its carriers are neither clearly free nor clearly bound. In HSE06, r²SCAN, TASK and LAK a band edge isn't well defined."}]}, {"quantity": "the Fermi level's depth into the conduction band, in eV", "methods_and_checks": ["Plane-wave PAW calculations in VASP 6.6.1 (our patched build) of ordered supercells with the undoped lattice, on r²SCAN's structures (with rVV10 in a layered host), with no spin–orbit coupling. Our own script unfolds their bands onto the host's. The rise of the absorption edge, or of the Fermi level over the valence edge, missed our check: for 10 donors in oxides and GaN, HSE06's was always above the measured one, by a median of 0.24 eV, or 82%, and the meta-GGAs' by 0.23 to 0.29 eV. It had the right order in 39 of the 41 pairs of one lab's samples that differ by over 0.05 eV. Between two shapes of cell, for 120 donors and acceptors in r²SCAN, the dopant's effect on the Fermi level differed by a median of 0.006 eV (2% of its depth), and for one in ten by over 0.04 eV (9%). Its effect on the mass differed by under 4% of the mass for nine in ten."], "members": [{"member": "1.39% of the Zn sites (5.9×10²⁰ cm⁻³)", "note": "Another site or form lies close, and the other methods might prefer it. In r²SCAN and LAK a band edge isn't well defined.", "TASK": 0.533}, {"member": "2.08% of the Zn sites (8.8×10²⁰ cm⁻³)", "note": "In HSE06 and r²SCAN its carriers are neither clearly free nor clearly bound. In HSE06, r²SCAN and LAK a band edge isn't well defined.", "TASK": 0.57}]}, {"quantity": "the electrons' optical mass, in free electron masses", "methods_and_checks": ["Plane-wave PAW calculations in VASP 6.6.1 (our patched build) of ordered supercells with the undoped lattice, on r²SCAN's structures (with rVV10 in a layered host), with no spin–orbit coupling. Our own script unfolds their bands onto the host's. The masses missed our check against measured plasma energies: for 10 pairs of host and dopant, HSE06's median error was 32%, and the meta-GGAs' 19 to 34%. In HSE06, Mo in In₂O₃ got no mass, and counts as a miss. P in Ge was within 1%, Sn in In₂O₃ about 10% too light, C in GaAs 45% too heavy, and Nb in SrTiO₃ 65% too light. Two labs' masses for Al in ZnO themselves differ by a factor of 1.8. Between two shapes of cell, for 120 donors and acceptors in r²SCAN, the dopant's effect on the Fermi level differed by a median of 0.006 eV (2% of its depth), and for one in ten by over 0.04 eV (9%). Its effect on the mass differed by under 4% of the mass for nine in ten."], "members": [{"member": "1.39% of the Zn sites (5.9×10²⁰ cm⁻³)", "note": "Another site or form lies close, and the other methods might prefer it. In r²SCAN and LAK a band edge isn't well defined.", "r²SCAN": 0.451, "TASK": 0.443, "LAK": 0.449}, {"member": "2.08% of the Zn sites (8.8×10²⁰ cm⁻³)", "note": "In HSE06 and r²SCAN its carriers are neither clearly free nor clearly bound. In HSE06, r²SCAN and LAK a band edge isn't well defined.", "TASK": 0.507, "LAK": 0.51}], "agreement": {"margin": 0.04, "all methods": {"on_each_member's_sign": {"agree": 2, "disagree": 0}, "on_each_pair's_order": {"agree": 1, "disagree": 0}}, "LAK against TASK": {"on_each_member's_sign": {"agree": 2, "disagree": 0}, "on_each_pair's_order": {"agree": 1, "disagree": 0}, "mean_difference": 0.0045, "mean_absolute_difference_as_percent_of_the_mean_size": 0.9, "mean_absolute_difference_in_changes_between_members_as_percent_of_their_mean_size": 4.7}}}, {"quantity": "the electrons' optical mass over that of the undoped host's rigid bands with as many, less one, in %", "methods_and_checks": ["Plane-wave PAW calculations in VASP 6.6.1 (our patched build) of ordered supercells with the undoped lattice, on r²SCAN's structures (with rVV10 in a layered host), with no spin–orbit coupling. Our own script unfolds their bands onto the host's. Between two shapes of cell, for 120 donors and acceptors in r²SCAN, the dopant's effect on the Fermi level differed by a median of 0.006 eV (2% of its depth), and for one in ten by over 0.04 eV (9%). Its effect on the mass differed by under 4% of the mass for nine in ten."], "members": [{"member": "1.39% of the Zn sites (5.9×10²⁰ cm⁻³)", "note": "Another site or form lies close, and the other methods might prefer it. In r²SCAN and LAK a band edge isn't well defined.", "r²SCAN": 14.0, "TASK": 11.0, "LAK": 13.0}, {"member": "2.08% of the Zn sites (8.8×10²⁰ cm⁻³)", "note": "In HSE06 and r²SCAN its carriers are neither clearly free nor clearly bound. In HSE06, r²SCAN and LAK a band edge isn't well defined.", "TASK": 17.0, "LAK": 16.0}], "agreement": {"margin": 8.0, "all methods": {"on_each_member's_sign": {"agree": 2, "disagree": 0}, "on_each_pair's_order": {"agree": 0, "disagree": 0, "too_close_to_tell": 1}}, "LAK against TASK": {"on_each_member's_sign": {"agree": 2, "disagree": 0}, "on_each_pair's_order": {"agree": 0, "disagree": 0, "too_close_to_tell": 1}, "mean_difference": 0.5, "mean_absolute_difference_as_percent_of_the_mean_size": 10.7, "mean_absolute_difference_in_changes_between_members_as_percent_of_their_mean_size": null}}}, {"quantity": "the rise of the vertical absorption edge with electrons, at the undoped lattice, in eV", "methods_and_checks": ["Plane-wave PAW calculations in VASP 6.6.1 (our patched build) of ordered supercells with the undoped lattice, on r²SCAN's structures (with rVV10 in a layered host), with no spin–orbit coupling. Our own script unfolds their bands onto the host's. None of these functionals has the carriers' dynamical screening, which narrows a real doped crystal's gap, and only the hybrid has part of their exchange. The rise of the absorption edge, or of the Fermi level over the valence edge, missed our check: for 10 donors in oxides and GaN, HSE06's was always above the measured one, by a median of 0.24 eV, or 82%, and the meta-GGAs' by 0.23 to 0.29 eV. It had the right order in 39 of the 41 pairs of one lab's samples that differ by over 0.05 eV."], "members": [{"member": "1.39% of the Zn sites (5.9×10²⁰ cm⁻³)", "note": "Another site or form lies close, and the other methods might prefer it. In r²SCAN and LAK a band edge isn't well defined.", "r²SCAN": 1.113, "TASK": 0.999, "LAK": 1.075}, {"member": "2.08% of the Zn sites (8.8×10²⁰ cm⁻³)", "note": "In HSE06 and r²SCAN its carriers are neither clearly free nor clearly bound. In HSE06, r²SCAN and LAK a band edge isn't well defined.", "TASK": 1.255, "LAK": 1.338}], "agreement": {"margin": 0.03, "all methods": {"on_each_member's_sign": {"agree": 2, "disagree": 0}, "on_each_pair's_order": {"agree": 1, "disagree": 0}}, "LAK against TASK": {"on_each_member's_sign": {"agree": 2, "disagree": 0}, "on_each_pair's_order": {"agree": 1, "disagree": 0}, "mean_difference": 0.0795, "mean_absolute_difference_as_percent_of_the_mean_size": 7.1, "mean_absolute_difference_in_changes_between_members_as_percent_of_their_mean_size": 2.7}}}, {"quantity": "the lattice's mean linear strain over the dopants' density, in Å³", "methods_and_checks": ["r²SCAN in VASP 6.6.1 (our patched build): the stress of an ordered supercell, relaxed at the undoped lattice, over the host's stiffness. Against measured lattices, for 17 dopants in Si, Ge, diamond, GaAs, GaSb and two oxides, the median error in the strain over the dopants' density was 0.25 Å³, or 9%, with every sign right, which passed our check. In those oxides, Nb's in SrTiO₃ was 1% too large, and Sn's in In₂O₃ 37% too small. It has no layered host."], "members": [{"member": "1.39% of the Zn sites (5.9×10²⁰ cm⁻³)", "note": "Another site or form lies close, and the other methods might prefer it. In r²SCAN and LAK a band edge isn't well defined.", "r²SCAN": 5.34}, {"member": "2.08% of the Zn sites (8.8×10²⁰ cm⁻³)", "note": "In HSE06 and r²SCAN its carriers are neither clearly free nor clearly bound. In HSE06, r²SCAN and LAK a band edge isn't well defined.", "r²SCAN": 5.36}, {"member": "2.78% of the Zn sites (1.2×10²¹ cm⁻³)", "note": "In HSE06, r²SCAN, TASK and LAK its carriers are neither clearly free nor clearly bound. In HSE06, r²SCAN, TASK and LAK a band edge isn't well defined.", "r²SCAN": 5.34}, {"member": "6.25% of the Zn sites (2.6×10²¹ cm⁻³)", "note": "It lowers its site's symmetry to the point group 1. Here the host is distorted throughout the cell, which changes its bands too. Another site or form lies close, and the other methods might prefer it. In HSE06, r²SCAN, TASK and LAK its carriers are neither clearly free nor clearly bound. In HSE06, r²SCAN, TASK and LAK a band edge isn't well defined.", "r²SCAN": 4.83}]}]}